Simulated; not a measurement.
{"formula": "PrOs2B2", "space_group": "Fddd", "property": "Bader charges", "method": {"name": "r²SCAN, with Bader's analysis of the density", "program": "our DFT code", "known_error": "In our tests on ten compounds of lanthanides with 4f in the core, our DFT code's charge on the lanthanide was 0.03 to 0.08 e higher than VASP's, and no other element's differed by more."}, "notes": ["A Bader charge is not an oxidation state: in a salt it's usually smaller, and in an alloy it also counts how the atoms share the space.", "Our own script averages the atoms' charges, and gives any maximum of the density on a bond between two like atoms of a non-metal or metalloid to those atoms.", "Electrons between the atoms, as in an electride, count as an atom's unless the density has a maximum there.", "The values leave out spin–orbit coupling.", "The remaining notes are on the crystal's structure and ground state.", "Pr is calculated as trivalent, with its 4f electrons held in the core, so their moment and levels are left out. Its PAW file is pslibrary's, regenerated with an added f projector that was set by agreement with VASP.", "The ground state's values with spin–orbit coupling are our DFT code's without it, plus the changes that VASP finds in r²SCAN, since our DFT code can't add it with our PAW files that hold 4f electrons in the core."], "structure": {"origin_choice": 2, "cell": {"a": 6.591, "b": 9.169, "c": 10.071}, "sites": [["Pr", "8a", 0.125, 0.125, 0.125], ["Os", "16g", 0.125, 0.125, 0.4886], ["B", "16f", 0.125, 0.4414, 0.125]], "relaxed_in": "r²SCAN", "starting_structure": "a calculated one from the Materials Project"}, "values": {"mean_charges_e": {"Pr": 1.66, "Os": -0.57, "B": -0.26}, "mean_basin_volumes_Å3": {"Pr": 19.1, "Os": 19.3, "B": 9.2}}, "ground_state": {"method": "r²SCAN", "program": "our DFT code", "energy_above_hull_meV_per_atom": 0, "magnetic_order_without_4f_moments": "none"}, "run_times": {"this_property": ["Our DFT code, r²SCAN single point with Bader charges (10 atoms, 576 k-points): 51 s on 4 vCPUs (AMD EPYC)."]}}